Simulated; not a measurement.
{"material": "amorphous SiO₂/largely crystalline HfO₂ with an oxide layer of 50% Mg and 50% U", "family": "dipole layers between amorphous silica and largely crystalline hafnia", "design": {"dopant": "U", "codopant": "Mg", "share": 50}, "added_cations_1e14_per_cm2": {"Mg": 3.63, "U": 3.63}, "method": "Learned potentials made this structure. NEP89 quenched the two films, and PET-MAD relaxed them, and then, with every mass set to 25 u, melted the middle of the stack at 5000 K, held it at 3200 K for 4.5 ps, cooled it to 1400 K in 9 ps and then to 100 K, and relaxed it. r²SCAN at 500 eV (PAW, Γ point, dipole correction) then relaxed it for up to 12 steps, towards 0.12 eV/Å. Atoms tagged 0 stayed where the potentials put them, and those tagged 2 moved as one body. The undoped stacks' and crystalline oxides' values were calculated beforehand in the DFT code, with the same PAW files. A threshold shift is the vacuum step of a blank, which is the same stack with a layer of HfO₂, less this stack's.", "check_against_measurements": "This method missed its check: for six elements, differences between mean shifts were 0.32 V off, where 0.25 was allowed and predicting no change gives 0.44. That supports a large change's direction, and not its size. The other quantities are unchecked. No measured shift was compared for U.", "limits": "There is no silicon channel, gate metal or fixed charge, and the layer was put at the interface by hand. The potentials have no explicit long-range electrostatics. PET-MAD's energies favour large dipoles more than r²SCAN's do, so it probably exaggerates differences between layers. The slab's free faces can set its gap. The melt's height is fixed by an assumed volume for each oxide, which the added thickness mostly repeats.", "note": "This is one small glass. Its step scatters from glass to glass by 0.6 to 1.2 V, depending on the layer, so only the mean of many is a prediction. A state's shares are as the DFT code divides it among the atoms, and another division would give other shares.", "zero_of_the_shifts": "The blank only adds HfO₂ to HfO₂, which should shift nothing, yet its vacuum step lies 0.26 ± 0.05 V from that of the stack with no layer, for an unknown cause. So the zero of these shifts is unsure by about that much, and those from the blank were mostly more negative than the measured ones.", "threshold_shift_of_all_cells_V": {"mean": -0.366, "standard_error": 0.068, "cells": 126, "mean_from_the_stack_with_no_layer": -0.092}, "r2SCAN": {"vacuum_step_hafnia_less_silica_eV": 0.357, "slab_gap_eV": 0.55, "highest_filled_state_shares": {"Si": 0.0, "O": 0.96, "Hf": 0.04, "Mg": 0.0, "U": 0.0}, "lowest_empty_state_shares": {"Si": 0.0, "O": 0.12, "Hf": 0.0, "Mg": 0.0, "U": 0.87}, "threshold_shift_V": -1.75, "largest_force_left_eV_per_angstrom": 0.086, "dopants": {"Mg": {"effective_coordination_number": 4.11, "oxygen_bond_angstrom": 2.045, "share_of_its_oxygens_on_Si": 0.53, "share_of_its_oxygens_on_Hf": 0.47}, "U": {"effective_coordination_number": 4.07, "oxygen_bond_angstrom": 1.981, "share_of_its_oxygens_on_Si": 0.13, "share_of_its_oxygens_on_Hf": 0.4}}, "Si_O_Si_bridges": 39, "oxygens_on_one_Si": 18, "O_O_bonds": 0}, "structure_from_the_learned_potentials": {"cell_angstrom": [10.5, 10.5, 29.0], "elements": "Si O O O O O O O O O Si Si O Si O O O O O Si O O Si Si Si O O Si O O O O O Si Si Si Si O O O Si O Si O O Si O Si O O O O O O O Si Si O O Si O Si Si O O Si O O O O O Si Hf Hf O Hf Hf O O O Hf O Hf O O O O O O O O O O O Hf Hf O O O O O O O O O O O Hf O O O Hf O Hf Hf O Hf O O Hf O Hf Hf O O Hf O O Hf O O Hf Hf O Hf O O O Hf O Hf O O Hf Mg O O O O O Mg O O U O O O Mg O O U O O O O Mg U U", "tags": "010010000000111110100001100110100011110101010110101010110010011000011110111212122212222222211122112221121221121212111212122211122111212111121221111111111111111111111111", "positions_angstrom": [[1.001, 0.464, 6.066], [0.644, 9.159, 9.876], [0.733, 9.462, 5.44], [10.414, 1.648, 5.725], [2.654, 7.5, 9.957], [9.079, 9.995, 8.404], [3.467, 5.588, 7.278], [7.79, 6.24, 5.078], [2.524, 7.428, 5.453], [0.857, 7.606, 7.391], [3.625, 1.691, 6.53], [9.263, 5.832, 5.661], [10.414, 0.621, 12.576], [4.181, 8.018, 10.258], [2.853, 4.254, 17.337], [6.493, 8.77, 12.659], [7.737, 6.734, 11.373], [1.061, 4.887, 7.628], [6.355, 3.355, 14.819], [0.24, 6.236, 8.021], [2.949, 3.075, 7.017], [9.174, 3.035, 7.758], [0.988, 7.881, 5.789], [8.015, 5.148, 11.131], [2.855, 4.118, 11.088], [4.939, 6.402, 5.13], [7.831, 2.153, 5.7], [7.751, 8.296, 11.658], [0.158, 6.54, 9.566], [4.55, 7.909, 7.21], [4.718, 1.527, 10.176], [6.599, 3.22, 7.758], [0.977, 0.293, 7.672], [2.572, 4.368, 7.891], [6.009, 1.991, 15.62], [0.071, 10.408, 8.956], [0.407, 5.699, 12.204], [7.558, 9.103, 10.276], [10.41, 6.859, 5.068], [4.29, 7.864, 11.862], [3.802, 6.824, 6.245], [4.601, 8.541, 14.526], [9.294, 2.764, 6.134], [7.968, 4.831, 9.524], [5.089, 1.95, 5.862], [5.195, 7.837, 13.216], [2.856, 3.99, 9.436], [7.906, 3.385, 8.735], [10.435, 8.836, 15.342], [3.947, 0.714, 7.763], [2.538, 0.108, 12.235], [9.305, 6.053, 7.285], [0.291, 1.139, 9.972], [6.349, 5.993, 7.24], [4.262, 4.593, 11.663], [9.051, 9.53, 15.818], [7.565, 9.588, 8.734], [6.233, 4.165, 5.303], [0.524, 7.352, 11.814], [6.339, 5.727, 5.633], [6.504, 0.295, 8.508], [4.928, 0.425, 9.037], [1.081, 7.661, 10.291], [2.498, 0.951, 5.618], [7.126, 8.416, 7.715], [6.422, 2.822, 6.171], [9.533, 4.225, 5.409], [1.667, 5.173, 11.367], [5.383, 7.194, 9.496], [6.951, 4.207, 11.927], [4.334, 9.54, 9.707], [5.906, 7.376, 7.945], [2.038, 8.215, 19.848], [3.873, 5.761, 18.643], [9.107, 0.378, 14.854], [8.85, 7.124, 23.503], [5.314, 8.628, 19.719], [1.846, 8.379, 21.918], [5.932, 9.542, 17.954], [1.849, 0.404, 22.113], [3.598, 9.791, 22.402], [5.348, 8.379, 21.92], [10.458, 5.346, 18.462], [0.102, 5.975, 23.926], [3.598, 3.168, 23.874], [8.849, 5.652, 22.117], [0.099, 8.414, 23.875], [5.347, 3.128, 21.917], [7.094, 3.167, 23.873], [7.098, 8.417, 23.878], [3.6, 0.728, 23.927], [7.614, 1.217, 12.235], [4.756, 2.332, 12.949], [10.378, 4.274, 20.157], [3.599, 4.54, 22.402], [0.099, 9.789, 22.405], [3.759, 7.168, 20.054], [3.697, 10.008, 16.531], [0.099, 3.166, 23.871], [7.098, 0.727, 23.932], [1.849, 3.129, 21.917], [5.921, 6.868, 18.921], [1.655, 6.364, 18.901], [3.599, 5.977, 23.929], [9.274, 1.162, 19.206], [8.848, 8.379, 21.92], [5.35, 0.403, 22.113], [7.347, 0.352, 18.55], [3.554, 9.608, 20.184], [5.348, 5.654, 22.114], [5.512, 4.423, 18.176], [7.098, 9.79, 22.407], [4.145, 1.874, 18.788], [1.85, 7.124, 23.5], [7.284, 5.483, 18.598], [3.896, 7.281, 17.192], [8.78, 2.965, 19.853], [8.848, 0.403, 22.118], [1.34, 1.393, 17.767], [5.349, 1.874, 23.501], [6.969, 9.713, 20.244], [8.848, 1.875, 23.502], [5.348, 7.124, 23.503], [7.097, 5.978, 23.927], [3.786, 4.448, 20.222], [5.261, 3.129, 19.768], [6.796, 1.564, 16.954], [0.099, 0.727, 23.928], [1.85, 1.876, 23.5], [2.034, 2.745, 15.104], [1.559, 8.972, 17.955], [3.016, 2.25, 17.277], [7.097, 4.54, 22.402], [8.694, 4.005, 18.156], [0.1, 4.54, 22.401], [7.17, 4.449, 20.282], [1.986, 0.253, 14.676], [0.309, 4.689, 16.535], [0.234, 10.468, 18.48], [1.851, 5.654, 22.11], [5.406, 4.468, 13.352], [3.595, 8.418, 23.872], [8.848, 3.129, 21.918], [7.619, 10.42, 13.638], [6.291, 2.27, 11.208], [7.887, 2.332, 9.941], [0.579, 5.437, 13.758], [8.97, 6.581, 18.488], [3.55, 4.85, 14.398], [2.37, 2.722, 11.766], [2.319, 1.201, 10.604], [4.359, 2.033, 15.77], [9.54, 4.953, 11.699], [1.853, 4.786, 15.367], [9.035, 9.884, 17.418], [1.728, 6.89, 15.879], [5.776, 6.383, 13.543], [5.737, 9.404, 16.004], [7.609, 8.926, 15.389], [0.43, 9.575, 20.22], [2.695, 8.508, 16.112], [1.905, 8.334, 13.754], [6.036, 0.584, 14.698], [6.93, 1.946, 19.722], [8.911, 8.961, 12.559], [9.237, 1.587, 11.16], [0.66, 9.586, 13.291], [3.223, 1.452, 13.715]]}, "structure_after_r2SCAN": {"cell_angstrom": [10.5, 10.5, 29.0], "elements": "Si O O O O O O O O O Si Si O Si O O O O O Si O O Si Si Si O O Si O O O O O Si Si Si Si O O O Si O Si O O Si O Si O O O O O O O Si Si O O Si O Si Si O O Si O O O O O Si Hf Hf O Hf Hf O O O Hf O Hf O O O O O O O O O O O Hf Hf O O O O O O O O O O O Hf O O O Hf O Hf Hf O Hf O O Hf O Hf Hf O O Hf O O Hf O O Hf Hf O Hf O O O Hf O Hf O O Hf Mg O O O O O Mg O O U O O O Mg O O U O O O O Mg U U", "tags": "010010000000111110100001100110100011110101010110101010110010011000011110111212122212222222211122112221121221121212111212122211122111212111121221111111111111111111111111", "positions_angstrom": [[1.001, 0.464, 6.066], [0.667, 9.206, 9.864], [0.733, 9.462, 5.44], [10.414, 1.648, 5.725], [2.674, 7.539, 9.921], [9.079, 9.995, 8.404], [3.467, 5.588, 7.278], [7.79, 6.24, 5.078], [2.524, 7.428, 5.453], [0.857, 7.606, 7.391], [3.625, 1.691, 6.53], [9.263, 5.832, 5.661], [10.474, 0.741, 12.518], [4.197, 8.039, 10.243], [3.113, 4.645, 17.246], [6.525, 8.838, 12.634], [7.8, 6.789, 11.342], [1.061, 4.887, 7.628], [6.428, 3.544, 14.697], [0.24, 6.236, 8.021], [2.949, 3.075, 7.017], [9.174, 3.035, 7.758], [0.988, 7.881, 5.789], [8.102, 5.204, 11.109], [2.89, 4.176, 11.077], [4.939, 6.402, 5.13], [7.831, 2.153, 5.7], [7.796, 8.346, 11.66], [0.18, 6.572, 9.563], [4.55, 7.909, 7.21], [4.703, 1.552, 10.164], [6.599, 3.22, 7.758], [0.977, 0.293, 7.672], [2.572, 4.368, 7.891], [6.086, 2.238, 15.589], [0.062, 10.439, 8.953], [0.473, 5.798, 12.216], [7.571, 9.141, 10.28], [10.41, 6.859, 5.068], [4.299, 7.904, 11.848], [3.802, 6.824, 6.245], [4.647, 8.733, 14.453], [9.294, 2.764, 6.134], [8.047, 4.838, 9.511], [5.089, 1.95, 5.862], [5.217, 7.937, 13.189], [2.834, 3.995, 9.437], [7.906, 3.385, 8.735], [10.491, 8.92, 15.394], [3.947, 0.714, 7.763], [2.616, 0.237, 12.318], [9.305, 6.053, 7.285], [0.264, 1.184, 9.951], [6.349, 5.993, 7.24], [4.331, 4.629, 11.575], [9.137, 9.689, 15.86], [7.565, 9.588, 8.734], [6.233, 4.165, 5.303], [0.578, 7.433, 11.796], [6.339, 5.727, 5.633], [6.504, 0.295, 8.508], [4.933, 0.442, 9.035], [1.105, 7.709, 10.267], [2.498, 0.951, 5.618], [7.126, 8.416, 7.715], [6.422, 2.822, 6.171], [9.533, 4.225, 5.409], [1.742, 5.255, 11.402], [5.394, 7.197, 9.496], [7.023, 4.284, 11.9], [4.365, 9.557, 9.709], [5.906, 7.376, 7.945], [2.355, 8.77, 19.831], [4.17, 6.285, 18.61], [9.2, 0.415, 14.73], [9.189, 7.722, 23.46], [5.631, 9.145, 19.721], [2.185, 8.976, 21.875], [6.124, 10.079, 17.963], [2.189, 1.001, 22.07], [3.938, 10.388, 22.359], [5.688, 8.976, 21.877], [10.772, 5.861, 18.414], [0.441, 6.572, 23.883], [3.938, 3.765, 23.83], [9.188, 6.249, 22.073], [0.438, 9.012, 23.832], [5.686, 3.725, 21.874], [7.434, 3.764, 23.829], [7.438, 9.014, 23.835], [3.939, 1.325, 23.884], [7.593, 1.226, 12.243], [4.763, 2.418, 12.961], [10.708, 4.83, 20.088], [3.938, 5.137, 22.359], [0.438, 10.386, 22.361], [4.071, 7.7, 19.993], [3.847, 10.366, 16.336], [0.439, 3.763, 23.828], [7.437, 1.324, 23.888], [2.189, 3.726, 21.874], [6.232, 7.398, 18.858], [1.99, 6.878, 18.836], [3.939, 6.574, 23.886], [9.557, 1.719, 19.042], [9.187, 8.976, 21.877], [5.69, 1.0, 22.069], [7.593, 0.869, 18.507], [3.855, 10.136, 20.104], [5.687, 6.251, 22.07], [5.81, 4.941, 18.119], [7.438, 10.387, 22.363], [4.497, 2.349, 18.952], [2.19, 7.721, 23.457], [7.59, 6.015, 18.511], [4.271, 7.829, 17.066], [9.095, 3.498, 19.817], [9.187, 1.0, 22.074], [1.668, 1.823, 17.762], [5.689, 2.472, 23.457], [7.293, 10.267, 20.193], [9.188, 2.472, 23.459], [5.688, 7.722, 23.459], [7.436, 6.575, 23.883], [4.112, 5.012, 20.159], [5.636, 3.707, 19.777], [6.935, 2.031, 16.921], [0.439, 1.324, 23.884], [2.189, 2.473, 23.457], [2.039, 2.979, 14.756], [1.791, 9.422, 17.864], [3.374, 2.657, 17.465], [7.437, 5.137, 22.359], [8.997, 4.53, 18.119], [0.439, 5.137, 22.358], [7.49, 5.014, 20.22], [1.872, 0.444, 14.702], [0.543, 4.96, 16.517], [0.451, 10.938, 18.404], [2.191, 6.251, 22.067], [5.485, 4.598, 13.269], [3.934, 9.015, 23.829], [9.187, 3.726, 21.875], [7.572, 10.471, 13.676], [6.262, 2.294, 11.22], [7.857, 2.344, 9.947], [0.648, 5.628, 13.785], [9.3, 7.106, 18.418], [3.622, 5.112, 14.29], [2.399, 2.793, 11.784], [2.325, 1.264, 10.617], [4.43, 2.352, 15.774], [9.618, 5.031, 11.707], [2.015, 5.05, 15.334], [9.216, 10.281, 17.378], [1.988, 7.115, 15.967], [5.838, 6.506, 13.536], [5.8, 9.49, 16.142], [7.68, 9.064, 15.501], [0.752, 10.154, 20.148], [2.825, 8.838, 16.063], [1.895, 8.477, 13.757], [6.129, 0.768, 14.794], [7.263, 2.491, 19.676], [8.94, 9.02, 12.571], [9.21, 1.603, 11.162], [0.619, 9.709, 13.339], [3.172, 1.626, 13.741]]}, "run_times": ["melt and quench of 2 cells with the learned potential PET-MAD, 64 runs (168 atoms): 2,465 to 4,937 s each on 4 vCPUs (AMD EPYC, Intel Xeon).", "r²SCAN relaxation, 128 runs (168 atoms): 427 to 2,432 s each on 16 vCPUs (AMD EPYC, Intel Xeon).", "HSE06 single point, 4 runs (168 atoms): 837 to 1,033 s each on 16 vCPUs (AMD EPYC)."]}